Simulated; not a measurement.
{"what": "The least recoil energy that knocks Mo off a surface, as in sputtering and in the ion step of plasma atomic layer etching", "surface": "bare Mo(110), then modified (added Cl: 4 in the cell, or 4.8 per nm²)", "kick": "It's given to the Mo atom, along the outward normal.", "series": "Other records change the material, its ending, the modifier, its coverage, the kicked atoms or the angle.", "method": "Born–Oppenheimer molecular dynamics in plane-wave PAW DFT, with r²SCAN in VASP, a cutoff of 400 eV and no dipole correction. It has a shifted 2×2 mesh, Gaussian smearing of 0.2 eV, whose free energy it follows, and the PAW files Cl and Mo.", "search": "The kicked atoms are given one common velocity, and the rest start still, at 0 K. Velocity Verlet moves them on VASP's forces, with no thermostat and a time step that keeps each move under about 0.1 Å. As bonds stretch, the electrons are solved again from spin-polarised starts, and a lower state is taken. A trial near the threshold then goes back to about where that state became the lower. The energy that it still gains is added to the outward motion of the kicked atoms and their ligands. A trial ends once the leading atom has turned back, or has come clear, with whatever it carries, by 2.5 Å more than the covalent radii's sum and at least 4 Å, or by 0.8 Å less once it's over the whole slab and pulled by under 0.2 eV/Å. One that does neither in 1.6 ps or 700 steps, or that nears the slab's next image, counts as not leaving. One that is clear counts as leaving if it has energy to spare. That is its kinetic energy along the normal, less the binding that remains and the numerical drift of the total energy, of which a hot molecule, or one with atoms that weren't kicked, is charged only its rise's share. The binding comes from the slab and the fragment calculated apart, each neutral and as it stands. Kicks are tried until one that takes it off and one that doesn't lie within 6%. That assumes that a stronger kick never does less, which can fail where the atom runs into others or can take them with it. Where that seemed likely, a weaker kick was tried too.", "limits": "This is one site and one direction, and counts only the first flight. What leaves is taken to be neutral, and the electrons stay in their lowest state that was found. Their total spin is free to change, which a real flight may be too quick for, and would then cost more. There are no vibrations, which would spread the threshold, and no spin–orbit coupling, which would lower it for a heavy open-shell atom. It isn't the ion energy at which sputtering begins, since an ion passes on only part of its energy, and that has to be turned outwards.", "check_against_measurements": "Three thresholds in r²SCAN were checked against electron-beam damage. A threshold's largest part is the energy to free an atom, which was checked by 24 elements' cohesive energies, without zero-point or spin–orbit terms. In r²SCAN those are a mean of 0.36 eV (6%) off, and the differences between elements 0.51 eV (25%), of which 94% have the right sign. The three thresholds meet the marks that were set beforehand, but those differences miss theirs, of 20%, so a comparison between elemental solids is rough. Mo's own cohesive energy is 5.70 eV, 16.5% under the measured one (Kittel, 2005). Its bonds to other elements weren't checked.", "slab": "Mo₆₀Cl₄, over 84 Å². The slab was cut from the bulk crystal, with 5 atomic layers. The lowest 2 are held at the bulk's places. The modified layer is the lowest, in r²SCAN+rVV10 in our DFT code, of those that learned potentials proposed after 8,439 trial structures. A plasma leaves a layer that is less ordered, and often thicker. Its lattice is r²SCAN+rVV10's, from our DFT code. Its free atoms were relaxed in r²SCAN in VASP, to a largest force of 0.02 eV/Å.", "threshold_in_r²SCAN": {"eV": 9.73, "between_eV": [9.468, 9.989], "found": "as the middle of those two kicks, to within 2.7%", "the_Mo_leaves_just_above_it_as": "Mo", "ratio_to_the_frozen_removal_energy": 1.41}, "the_kicked_atoms": {"about": "In r²SCAN, before the kick. Bonds are judged by distance, up to 1.25 times the covalent radii's sum, but none is counted between a compound's cations, and only one for an H on a non-metal. Bader's charges scatter by about 0.1 e between like atoms.", "kicked_mass_Da": 96.0, "depth_of_the_Mo_under_the_highest_atom_Å": 1.82, "bonds_to_the_rest_Å": {"Mo–Mo": [2.6, 2.62, 2.75, 2.76, 2.92, 2.94, 3.07, 3.13, 3.13, 3.23], "Mo–Cl": [2.63, 2.64]}, "in_the_way": "Going straight, a kicked Mo would pass 1.90 Å from Cl 63. They're 2.63 Å apart at rest, and their covalent radii sum to 2.56. So it probably has to squeeze past, and the threshold may not be a measure of its bonds alone.", "Bader_charges_e": {"the_kicked_Mo": 0.25, "mean_of_the_atoms_that_hold_it": {"Cl": -0.6, "Mo": 0.11}}}, "frozen_removal_energy": {"about": "The energy to take the kicked atoms far away with every atom frozen, theirs and the slab's, as single points on the r²SCAN structure. The slab and the free atoms are each neutral, and each the lowest that a few starting spins led to. The other methods start from r²SCAN's electronic states, and only rVV10 has long-range dispersion. Nothing relaxes, so it's more than a desorption energy.", "eV": {"r²SCAN": 6.92, "r²SCAN+rVV10": 7.35, "PBEsol": 8.68, "RPBE": 6.61}, "the_methods": "agree that it costs energy", "spread_eV": 2.07, "spread_%_of_r²SCAN's": 29.9, "moments_in_r²SCAN_μB": {"free Mo": 6, "the slab that is left": 0.17}}, "trials_in_r²SCAN": [{"kick_eV": 9.468, "outcome": "the Mo turned back", "after_fs": 327, "steps_calculated": 83, "highest_rise_Å": 3.92, "gained_by_changes_of_spin_state_eV": 0.01, "drift_of_the_total_energy_%_of_the_kick": 0.1}, {"kick_eV": 9.989, "outcome": "Mo leaves", "after_fs": 309, "steps_calculated": 80, "highest_rise_Å": 4.87, "kinetic_energy_along_the_normal_eV": 0.17, "binding_that_remains_eV": 0.12, "spare_eV": 0.04, "gained_by_changes_of_spin_state_eV": 0.01, "drift_of_the_total_energy_%_of_the_kick": 0.1}], "the_slowest_flight_that_left": {"about": "In r²SCAN, after the kick of 9.989 eV. The rise, the kinetic energy and the pull are along the normal, for the centre of mass of the kicked atoms with any ligands that hung on them, less any that have broken away. Their moment is that within the PAW spheres, which hold only part of it.", "columns": ["fs", "rise_Å", "kinetic_energy_eV", "the_cell's_potential_energy_eV", "pull_back_eV_per_Å", "moment_μB"], "rows": [[13.31, 0.58, 8.42, 1.52, 5.39, 0.0], [25.01, 1.02, 5.84, 3.31, 5.42, 1.72], [42.11, 1.55, 3.9, 3.59, 2.31, 2.98], [62.17, 2.07, 2.87, 5.06, 1.85, 3.86], [85.78, 2.58, 1.97, 6.83, 1.64, 4.22], [112.5, 3.06, 1.27, 7.71, 1.27, 4.38], [143.76, 3.5, 0.79, 8.01, 0.89, 4.46], [192.88, 4.03, 0.43, 8.07, 0.51, 4.52], [255.4, 4.53, 0.24, 8.48, 0.27, 4.55]], "hardest_pull_eV_per_Å": 6.06, "at_a_rise_of_Å": 0.85, "as_Mo_comes_clear": {"angle_from_the_normal_deg": 46, "kinetic_energy_of_its_sideways_motion_eV": 0.18, "kinetic_energy_of_the_slab_eV": 1.66, "largest_move_of_an_atom_of_the_slab_Å": 1.36}}, "least_energy_of_a_particle_that_could_give_the_kick": {"about": "By the kinematics of one elastic head-on collision, from the r²SCAN threshold. They hold only for one direct hit from behind the atom, as by an electron that has crossed a thin foil, and aren't thresholds for a plasma's ions.", "an_ion_eV": {"He": 63.3, "Ne": 16.9, "Ar": 11.7, "Kr": 9.77, "Xe": 9.97}, "an_electron_keV": 323.0}, "tests_of_the_method": {"The frozen removal energy in r²SCAN on a shifted 4×4 mesh": {"eV": 6.92, "difference_eV": 0.0, "difference_%": 0.0}}, "structure": {"about": "In Å, with atoms counted from 0.", "cell": [[10.428, 0.0, 0.0], [-3.792, 8.044, 0.0], [0.0, 0.0, 24.8]], "symbols": ["Mo", "Mo", "Mo", "Mo", "Mo", "Mo", "Mo", "Mo", "Mo", "Mo", "Mo", "Mo", "Mo", "Mo", "Mo", "Mo", "Mo", "Mo", "Mo", "Mo", "Mo", "Mo", "Mo", "Mo", "Mo", "Mo", "Mo", "Mo", "Mo", "Mo", "Mo", "Mo", "Mo", "Mo", "Mo", "Mo", "Mo", "Mo", "Mo", "Mo", "Mo", "Mo", "Mo", "Mo", "Mo", "Mo", "Mo", "Mo", "Mo", "Mo", "Mo", "Mo", "Mo", "Mo", "Mo", "Mo", "Mo", "Mo", "Mo", "Mo", "Cl", "Cl", "Cl", "Cl"], "positions": [[-0.474, 4.692, 2.0], [0.0, 7.373, 2.0], [1.422, 0.67, 2.0], [1.896, 3.352, 2.0], [2.37, 6.033, 2.0], [4.266, 2.011, 2.0], [4.74, 4.692, 2.0], [5.214, 7.373, 2.0], [6.636, 0.67, 2.0], [7.11, 3.352, 2.0], [-2.844, 6.033, 2.0], [-0.948, 2.011, 2.0], [0.948, 5.362, 4.223], [5.214, 0.0, 4.223], [2.844, 1.341, 4.223], [3.318, 4.022, 4.223], [3.792, 6.703, 4.223], [5.688, 2.681, 4.223], [6.162, 5.362, 4.223], [0.0, 0.0, 4.223], [8.058, 1.341, 4.223], [-1.896, 4.022, 4.223], [-1.422, 6.703, 4.223], [0.474, 2.681, 4.223], [2.374, 6.029, 6.446], [6.635, 0.664, 6.447], [4.264, 2.013, 6.443], [4.74, 4.688, 6.448], [5.216, 7.375, 6.446], [7.114, 3.347, 6.445], [-2.848, 6.038, 6.455], [1.425, 0.67, 6.449], [-0.946, 2.01, 6.448], [-0.476, 4.697, 6.45], [-0.003, 7.376, 6.45], [1.892, 3.347, 6.452], [3.771, 6.687, 8.673], [8.053, 1.34, 8.686], [5.715, 2.687, 8.671], [6.18, 5.356, 8.667], [-0.012, 0.008, 8.701], [-1.884, 4.015, 8.684], [-1.441, 6.736, 8.718], [2.85, 1.354, 8.697], [0.483, 2.666, 8.662], [0.947, 5.355, 8.686], [5.201, -0.017, 8.666], [3.323, 4.028, 8.689], [5.245, 7.349, 10.766], [-0.937, 2.057, 10.836], [7.028, 3.428, 10.856], [-2.823, 5.954, 10.823], [1.346, 0.808, 10.949], [-0.486, 4.725, 10.792], [0.052, 7.307, 10.836], [4.25, 1.96, 10.774], [1.875, 3.37, 10.81], [2.346, 6.146, 10.86], [6.717, 0.617, 10.817], [4.751, 4.596, 10.83], [7.73, 1.976, 12.766], [-0.535, 8.779, 12.772], [3.041, 4.684, 12.761], [6.832, 7.333, 12.765]], "held_atoms": [0, 1, 2, 3, 4, 5, 6, 7, 8, 9, 10, 11, 12, 13, 14, 15, 16, 17, 18, 19, 20, 21, 22, 23], "kicked_atoms": [52], "direction_of_the_kick": [0, 0, 1], "moves_of_over_0.2_Å_by_the_end_of_the_trial_at_9.989_eV": {"Mo 50": [0.26, -0.11, 0.03], "Mo 52": [-0.63, 1.47, 4.87], "Mo 57": [-0.03, -0.33, 0.03], "Cl 60": [0.21, 0.03, 0.17], "Cl 61": [1.36, -0.08, -0.05], "Cl 62": [-0.09, -0.16, 0.18], "Cl 63": [-0.8, -1.04, 0.02]}}, "run_times": ["r²SCAN relaxation in VASP (64 atoms): 1,198 s on 32 vCPUs (Intel Xeon).", "single point in VASP (r²SCAN), 5 runs (63 to 64 atoms): 165 to 898 s each on 32 vCPUs (AMD EPYC).", "single points of a free atom or molecule in VASP, in several spin states (r²SCAN) (1 atoms): 260 s on 16 vCPUs (AMD EPYC).", "a leg of a r²SCAN trajectory in VASP, 7 runs (64 atoms): 2,807 to 5,079 s each on 32 vCPUs (AMD EPYC, Intel Xeon).", "single points in VASP (r²SCAN, r²SCAN+rVV10, PBEsol, RPBE), 2 runs (63 to 64 atoms): 283 to 333 s each on 32 vCPUs (AMD EPYC).", "single points of a free atom or molecule in VASP, in several spin states (r²SCAN, r²SCAN+rVV10, PBEsol, RPBE) (1 atoms): 277 s on 16 vCPUs (AMD EPYC).", "r²SCAN single point in VASP, with Bader's charges by critic2 (64 atoms): 226 s on 32 vCPUs (AMD EPYC)."]}